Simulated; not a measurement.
{"formula": "Ca4PdO6", "space_group": "R-3c", "property": "Seebeck coefficient against doping and temperature", "of": {"carriers": "holes"}, "method": {"name": "Boltzmann equation at a constant relaxation time, on HSE06's bands with spin–orbit coupling, as our own script fitted them to its levels and r²SCAN's", "program": "The DFT code and BoltzTraP2 26.3.1"}, "notes": ["BoltzTraP2 interpolated the bands from 105 k-points that symmetry leaves distinct, and misses further points near the edges by about 2 meV.", "Each mass is that of one parabolic band with as many holes and the same conductivity or Seebeck coefficient.", "The values without an axis are for grains of all orientations side by side.", "While one sign of carrier conducts, the coefficient depends on how the relaxation time changes with energy, and not on its length. The second set of values has scattering in proportion to the density of states, which in doped crystals missed measurements by more, nearly always falling short, and sometimes had the wrong sign.", "Doping only moves the Fermi level in the static crystal's bands, which is crude at 10²¹ per cm³. Phonon drag and polarons are left out, and whether the crystal can be so doped or so heated isn't calculated.", "The remaining notes are on the crystal's structure and ground state.", "In our tests on compounds of Rh, Ir, Pd, Pt or Au with oxygen or a halogen, the gap in r²SCAN was typically 30 to 50% narrower than HSE06's, which may itself be too wide."], "caution": "Some of these results are doubtful; see the notes after them.", "structure": {"cell": {"a": 9.28, "c": 11.182}, "sites": [["Ca", "6a", 0, 0, 0.25], ["Ca", "18e", 0.3662, 0, 0.25], ["Pd", "6b", 0, 0, 0], ["O", "36f", 0.0331, 0.1917, 0.3957]], "relaxed_in": "r²SCAN", "starting_structure": "a calculated one from the Materials Project"}, "values": {"net_doping_per_cm3": [1e+18, 1e+19, 1e+20, 1e+21], "seebeck_coefficient_microvolt_per_K": {"300 K": [734, 537, 342, 163], "600 K": [813, 615, 417, 221], "900 K": [853, 655, 457, 260]}, "seebeck_coefficient_with_scattering_by_density_of_states_microvolt_per_K": {"300 K": [601, 404, 213, 70], "600 K": [738, 540, 344, 162], "900 K": [806, 607, 410, 219]}, "seebeck_coefficient_by_axis_microvolt_per_K": {"a": {"300 K": [739, 541, 345, 162], "600 K": [813, 615, 417, 221], "900 K": [854, 656, 458, 261]}, "c": {"300 K": [725, 527, 335, 168], "600 K": [814, 616, 418, 222], "900 K": [851, 653, 454, 257]}}, "conductivity_over_relaxation_time_1e18_per_ohm_m_s": {"300 K": [0.0073, 0.072, 0.71, 6.0], "600 K": [0.0043, 0.043, 0.43, 3.9], "900 K": [0.0032, 0.032, 0.32, 3.0]}, "conductivity_over_relaxation_time_by_axis_1e18_per_ohm_m_s": {"a": {"300 K": [0.0076, 0.076, 0.75, 6.4], "600 K": [0.0046, 0.046, 0.45, 4.2], "900 K": [0.0034, 0.034, 0.34, 3.2]}, "c": {"300 K": [0.0065, 0.065, 0.62, 5.0], "600 K": [0.0038, 0.038, 0.37, 3.4], "900 K": [0.0028, 0.028, 0.28, 2.6]}}, "fermi_level_below_the_valence_band_top_eV": {"300 K": [-0.15, -0.09, -0.02, 0.04], "600 K": [-0.37, -0.25, -0.13, -0.01], "900 K": [-0.62, -0.44, -0.26, -0.07]}, "conductivity_mass_in_electron_masses": {"300 K": [3.9, 3.9, 4.0, 4.7], "600 K": [6.5, 6.5, 6.6, 7.2], "900 K": [8.8, 8.8, 8.9, 9.4]}, "seebeck_mass_in_electron_masses": {"300 K": [6.5, 6.5, 6.6, 6.9], "600 K": [6.0, 6.0, 5.9, 5.8], "900 K": [5.4, 5.4, 5.4, 5.3]}, "highest_power_factor_over_relaxation_time_1e10_W_per_m_K2_s": {"300 K": 16, "600 K": 19, "900 K": 20}, "doping_at_that_power_factor_per_cm3": {"300 K": 9e+20, "600 K": 1e+21, "900 K": 1e+21}, "seebeck_coefficient_at_that_power_factor_microvolt_per_K": {"300 K": 172, "600 K": 221, "900 K": 260}, "gap_of_these_bands_eV": 3.59}, "ground_state": {"method": "r²SCAN", "program": "dft", "energy_above_hull_meV_per_atom": 0, "magnetic_order": "none"}, "notes_on_the_results": {"notes": ["The bands are r²SCAN's, corrected by a fit to HSE06's own levels at 48 k-points. Near the edges the fit misses a point that is left out of it by about 10 meV, on average.", "The bands have a gap of 3.59 eV, against a gap of 2.24 eV in r²SCAN with spin–orbit coupling.", "Within 0.3 eV of their top, the valence bands have maxima at Γ (one valley), at the zone-boundary point k = (0.5, 0.5, 0) (3 valleys, 0.04 eV lower), at the zone-boundary point k = (0.5, 0.5, 0) (one valley, 0.11 eV lower), at a point near k = (0, 0.5, 0.3) (6 valleys, 0.22 eV lower) and further off at other points. Here k is in the reciprocal axes of the conventional cell. Valleys with a barrier of under 15 meV between them count as one.", "The highest power factor is sought among the dopings of 10¹⁷ to 10²¹ per cm³ that give the coefficient the carriers' own sign, and leave the Fermi level within 0.5 eV of the gap. At 600 and 900 K it is still rising at one of those limits."], "on_the_method": {"known_error": "In our only tests with gaps over 1 eV in r²SCAN, on three oxides and TiCoSb, whose gaps reach 2.2 eV, it fell short of all 14 measured coefficients, typically by a third."}}, "run_times": {"this_property": ["r²SCAN+SOC single point with band energies, 5 runs (22 atoms, 32 k-points): from 16 s (bands at 4 k-points) to 54 s (bands at 55 k-points) on 16 vCPUs (AMD EPYC), summing to 2.5 min.", "Gaussian-process model of a hybrid's correction to the bands, 4 runs: 1 to 2 s each on 4 vCPUs (AMD EPYC), summing to 6 s.", "HSE06+SOC single point with band energies, 7 runs (22 atoms, 3×3×3 k-mesh, bands at 6 k-points, light settings): 2.0 to 3.1 min each on 32 vCPUs (AMD EPYC), summing to 16 min.", "BoltzTraP2, band interpolation and Boltzmann transport (22 atoms, 20 bands, 105 irreducible k-points): 4 s on 4 vCPUs (AMD EPYC).", "BoltzTraP2, band interpolation and search for valleys (22 atoms, 20 bands, 105 irreducible k-points): 2 s on 4 vCPUs (AMD EPYC).", "Together these used 9.3 vCPU-hours."]}}